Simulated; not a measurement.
{"formula": "CsF", "space_group": "Fm-3m", "property": "a first look at the mean thermal expansion and, from orthorhombic up, each axis's", "method": {"name": "quasi-harmonic phonons in a learned potential, starting from the crystal as relaxed in r²SCAN", "program": "the learned potential PET-OMAD", "settings": {"potential": "PET-OMAD"}, "run_in": "PET-OMAD", "by_quantity": ["bulk modulus: PET-OMAD, Reuss's bound at 300 K, on a structure that the potential relaxed and DFT didn't", "Grüneisen parameter, linear thermal expansion: PET-OMAD, quasi-harmonic to first order, on a structure that the potential relaxed and DFT didn't, at 300 K", "heat capacity: PET-OMAD, quasi-harmonic to first order, at constant pressure, on a structure that the potential relaxed and DFT didn't, at 300 K"], "in_general": "The potential, not DFT, relaxes the crystal, whose phonons are calculated with it pulled and pushed. Grüneisen's relation gives the expansion, at the volume of 0 K. A potential's phonons can change erratically with strain. Which axis expands most is often wrong. The potential gives the forces and stresses. Our own scripts relax the crystal and take its compliance and force constants by finite differences, phonopy interpolates those, and the scripts sum over the modes.", "caveats": ["This first-order formula was chosen here over the full quasi-harmonic one because it matched measured expansions better, and this crystal may have been among those compared."]}, "structure": {"cell": {"a": 6.012}, "sites": [["Cs", "4a", 0, 0, 0], ["F", "4b", 0.5, 0.5, 0.5]], "relaxed_in": "r²SCAN", "starting_structure": "a measured one from the Crystallography Open Database"}, "values": {"mean_linear_thermal_expansion_at_300_K_by_a_learned_potential_in_10⁻⁶/K": 39.6, "mean_linear_thermal_expansion_from_300_to_1000_K_by_a_learned_potential_in_10⁻⁶/K": null, "mean_Grüneisen_parameter_at_300_K_by_a_learned_potential": 1.84, "thermal_pressure_coefficient_at_300_K_by_a_learned_potential_in_MPa/K": 2.81, "Reuss_bulk_modulus_at_300_K_by_a_learned_potential_in_GPa": "20.2 (and 24.7 at 0 K without vibrations)", "heat_capacity_at_constant_pressure_at_300_K_by_a_learned_potential_in_J/(K·mol_of_atoms)": 25.9, "thermal_expansion_along_a_at_300_K_by_a_learned_potential_in_10⁻⁶/K": 39.6, "thermal_expansion_along_b_at_300_K_by_a_learned_potential_in_10⁻⁶/K": 39.6, "thermal_expansion_along_c_at_300_K_by_a_learned_potential_in_10⁻⁶/K": 39.6}, "notes_on_the_results": {"notes": ["Thermal expansion, quasi-harmonic to first order, in the learned potential PET-OMAD, which learned PBEsol. The potential itself relaxed the crystal, to 26.21 Å³ per atom, and every value here is for that structure, which DFT didn't relax. The phonons are on a dense mesh, with the crystal pulled and pushed a little. It leaves out electrons, spins, defects, melting and other changes of phase, and any anharmonicity beyond the modes' shift with strain.", "At 300 K the mean linear coefficient is 39.6 × 10⁻⁶/K. The mean coefficient is 32.8 at 100 K, 38.4 at 200 K and 40.1 at 400 K. By 500 K its mean length has changed by over 1.7%, beyond which this first-order theory isn't trusted. At face value, and if the crystal stays solid, it gives an average of 40.4 from 300 to 1000 K, which isn't counted as a result. The modes and the stiffness are kept as at 0 K, so a real crystal's coefficient usually rises further when hot.", "At 300 K the coefficient is the mean Grüneisen parameter, 1.84, times the heat capacity, 1.52 J/(K cm³), over three times the bulk modulus, 23.6 GPa by Reuss's bound, all at the volume that zero-point motion gives at 0 K. The first two multiply to the thermal pressure coefficient, by which the pressure rises at fixed volume: 2.81 MPa/K.", "The lower half of the modes, at 52 cm⁻¹ on average and with 96% of their kinetic energy on Cs, have a Grüneisen parameter of 1.33, and add 14.6 × 10⁻⁶/K to the mean coefficient. For the upper half (147 cm⁻¹, 96% on F) those are 2.37 and 25.0.", "Zero-point motion changes the static crystal's volume by +0.93%, and warming to 300 K by a further +2.85%. That takes the bulk modulus from the static crystal's 24.7 GPa to 20.2. The heat capacity at 300 K is 24.3 J/(K·mol of atoms) at constant volume, and 25.9 at constant pressure."]}, "run_times": {"this_calculation": ["The learned potential PET-OMAD, relaxation (2 atoms): 9 s on 4 vCPUs (Intel Xeon).", "The learned potential PET-OMAD, relaxation, and quasi-harmonic phonons in supercells (2-atom unit cell): 29 s on 4 vCPUs (AMD EPYC).", "Together these used 2.5 vCPU-minutes."]}}